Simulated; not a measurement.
{"formula": "YRuPtGe2", "space_group": "I-4m2", "property": "Mössbauer parameters", "of": {"nucleus": "99Ru"}, "method": {"name": "r²SCAN", "program": "dft", "known_error": "In our tests its isomer shifts missed 11 measured ones by 0.06 mm/s on average, of a range of 1.9."}, "notes": ["The parameters are for atoms at rest. Velocities are for the γ ray of 89.4 keV. The coupling is eQVzz, for the excited level's tabulated quadrupole moment Q of +231 mb (Stone, IAEA, INDC(NDS)-0833, 2021).", "The isomer shift is against Ru metal, from the density at the nucleus by a straight line that is fitted to the measured shifts of 11 sites. Four of those are complex ions, which we calculated in salts of our own choice. We haven't compared this nucleus's calculated couplings with measured ones.", "Spin–orbit coupling is left out, which can move the gradients at and beside Pt. In our tests it moved some heavy elements' by next to nothing, and Bi's in Bi₂Se₃ by over half."], "structure": {"cell": {"a": 4.133, "c": 10.361}, "sites": [["Y", "2a", 0, 0, 0], ["Ru", "2c", 0, 0.5, 0.25], ["Pt", "2d", 0, 0.5, 0.75], ["Ge", "4e", 0, 0, 0.3795]], "relaxed_in": "r²SCAN", "starting_structure": "a calculated one from the Alexandria database"}, "values": {"sites": {"Ru": {"isomer_shift_mm_per_s": -0.56, "quadrupole_coupling_mm_per_s": -0.33, "Vzz_1e21_V_per_m2": -4.26, "asymmetry": 0, "Vzz_axis": "along c"}}}, "ground_state": {"method": "r²SCAN", "program": "dft", "energy_above_hull_meV_per_atom": 29, "magnetic_order": "none"}, "notes_on_the_results": {"notes": ["By Löwdin's projections, Ru's d orbitals hold 7.53 electrons, and dxy + dx²−y² − (dxz + dyz)/2 − dz² is −0.17, with z along the axis of Vzz. These counts move charge from anions to cations, so they compare only between sites with like neighbours, and to about 0.03 electron. A positive imbalance makes Vzz more positive, but uneven p orbitals, which aren't counted, often outweigh it."]}, "run_times": {"this_property": ["r²SCAN single point with electric field gradients, 2 runs (5 atoms): 29 s (2,048 k-points) and 51 s (4,608 k-points) on 4 vCPUs (AMD EPYC).", "r²SCAN single point (5 atoms, 972 k-points): 18 s on 4 vCPUs (AMD EPYC).", "Together these used 6.5 vCPU-minutes."]}}